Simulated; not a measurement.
{"formula": "MgAl2Te2Se2", "space_group": "P1", "property": "dielectric response", "method": {"name": "r²SCAN perturbation theory for the field, and r²SCAN+rVV10 finite displacements for the vibrations, at 0 K", "program": "dft", "known_error": "In our tests against measurements, in r²SCAN, electronic permittivities of main-group and closed-shell compounds were typically 4% too high (65 crystals), and static ones under 20 were 4% off (85, mostly measured at room temperature)."}, "notes": ["The indices and the reflectance, at normal incidence, hold well below the gap and above the vibrations, and the polarisability is by Clausius and Mossotti's relation. A single permittivity is a mean over directions, and the single index and the reflectance follow from the mean electronic permittivity. The principal indices are listed lowest first, and the birefringence is their spread.", "Tensors have x along a and y in the plane of a and b, and a Born tensor is that of the atom at its site's listed position, with a row for each direction of the field. An element's sites are numbered in the structure's order.", "The listed frequencies are harmonic, at Γ and transverse, with each degenerate set given once. Stability away from Γ wasn't calculated.", "The static permittivity is for a cell that keeps its shape, so it leaves out any part from a piezoelectric strain.", "The values leave out spin–orbit coupling.", "The remaining notes are on the crystal's structure and ground state.", "The gap in r²SCAN+rVV10 is typically 20 to 30% too narrow, by our tests."], "values": {"static_permittivity": 8.09, "electronic_permittivity": 5.7, "ionic_permittivity": 2.39, "refractive_index": 2.39, "principal_refractive_indices": [2.356, 2.382, 2.425], "birefringence": 0.069, "reflectance_below_the_gap": 0.168, "electronic_polarisability_Å3_per_formula_unit": 29.2, "static_permittivity_tensor": [[7.86, -0.02, 0.04], [-0.02, 8.01, 0.14], [0.04, 0.14, 8.41]], "electronic_permittivity_tensor": [[5.57, -0.02, 0.07], [-0.02, 5.68, -0.03], [0.07, -0.03, 5.86]], "born_charges_e": [{"site": "Mg", "mean": 2.03, "tensor": [[2.11, 0.27, -0.03], [-0.27, 2.17, -0.03], [-0.11, 0, 1.81]]}, {"site": "Al1", "mean": 2.42, "tensor": [[2.32, 0.31, -0.04], [-0.35, 2.3, 0.06], [0.04, 0.02, 2.65]]}, {"site": "Al2", "mean": 2.46, "tensor": [[2.37, -0.52, 0.04], [0.52, 2.42, -0.04], [0.14, 0.05, 2.6]]}, {"site": "Te1", "mean": -1.54, "tensor": [[-1.32, -0.32, 0.2], [-0.26, -1.72, -0.44], [0.23, -0.43, -1.57]]}, {"site": "Te2", "mean": -1.51, "tensor": [[-1.65, 0.27, -0.4], [0.3, -1.36, -0.37], [-0.44, -0.42, -1.51]]}, {"site": "Se1", "mean": -1.94, "tensor": [[-2.06, 0.27, 0.62], [0.35, -1.74, 0.23], [0.53, 0.22, -2.0]]}, {"site": "Se2", "mean": -1.93, "tensor": [[-1.77, -0.28, -0.39], [-0.29, -2.06, 0.6], [-0.37, 0.56, -1.98]]}], "infrared_active_frequencies_cm-1": [70, 72, 97, 105, 108, 115, 117, 156, 181, 242, 257, 273, 286, 314, 316, 343, 347, 365], "permittivity_that_each_adds": [0.06, 0.07, 0.01, 0.02, 0.01, 0.01, 0.08, 0.01, 0.0, 0.28, 0.26, 0.29, 0.38, 0.19, 0.27, 0.23, 0.17, 0.06], "other_optical_frequencies_cm-1": [], "highest_polar_longitudinal_frequency_cm-1": 379}, "structure": {"cell": {"a": 5.94, "b": 6.008, "c": 6.936, "alpha": 114.33, "beta": 114.49, "gamma": 90.23}, "sites": [["Mg", "1a", 0, 0, 0], ["Al", "1a", 0.2729, 0.7729, 0.4965], ["Al", "1a", 0.4985, 0.5416, 0.9941], ["Te", "1a", 0.1174, 0.1567, 0.7205], ["Te", "1a", 0.8696, 0.4176, 0.2728], ["Se", "1a", 0.3982, 0.8901, 0.2565], ["Se", "1a", 0.6092, 0.6337, 0.7338]], "relaxed_in": "r²SCAN+rVV10", "starting_structure": "a calculated one from the Open Quantum Materials Database"}, "ground_state": {"method": "r²SCAN+rVV10", "program": "dft", "energy_above_hull_meV_per_atom": 15, "magnetic_order": "none"}, "notes_on_the_results": {"notes": ["Of the 2.39 that the ions add to the mean permittivity, 0.38 comes from the vibration at 286 cm⁻¹ (kinetic energy 76% Al and 13% Te), 0.29 from that at 273 cm⁻¹ (68% Mg and 23% Se) and 0.28 from that at 242 cm⁻¹ (80% Mg and 17% Te). The polar vibrations' mean frequency, weighted by what each adds and taken over inverse squares, is 215 cm⁻¹. That leaves out those under 72 cm⁻¹, which together add only 0.06.", "The lowest optical vibration's kinetic energy is 64% Te and 25% Se, and the highest one's 87% Al."]}, "run_times": {"this_property": ["r²SCAN+rVV10 finite-difference Γ-point phonons with their ground state (7 atoms, 96 k-points): 3.7 min on 16 vCPUs (Intel Xeon).", "r²SCAN DFPT permittivity and Born charges with their ground state (7 atoms, 96 k-points, further k-points of its own for the field's response): 14 s on 16 vCPUs (AMD EPYC).", "Together these used 63 vCPU-minutes."]}}